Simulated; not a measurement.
{"formula": "EuSi2", "space_group": "I4_1/amd", "property": "orbital make-up of the electronic states", "method": {"name": "r²SCAN, with Löwdin's projections of the states", "program": "our DFT code", "known_error": "In our tests on 61 crystals, our DFT code and VASP agreed within 0.05 eV on a centre and 1 point on a share nine times in ten, but another choice of orbitals often changes a share by 10 to 60% of itself, and typically moves a centre by 0.1 eV, or by 0.3 for an early metal's d and 0.7 for a metal's p."}, "notes": ["Our DFT code projects the states on free atoms' orbitals, made orthogonal by Löwdin's method, and our own script averages over energy, so counts and shares are approximate.", "A shell's centre is the mean energy of the middle 80% of its filled states, over all its element's atoms, and its marks are the means around their 10% and 90% points. Its count includes its share of the bonds, so a formally empty shell has one too.", "Energies are from the Fermi level, and states are counted down to −12 eV, or −17 for Eu 5d and Si 3p. A shell may have gaps between its marks, so its centre is a mean and needn't be a level. Weight in a distant band can pull a mark far out, and the centre too.", "Densities of states are of both spins, and are converged to about 5%, except beside narrow peaks and in dips. Those at the Fermi level are averaged over about 0.1 eV, so beside a steep edge they take in its tail.", "The rest of the states lies in shells that aren't named, such as most elements' outer s, or in no orbital, as between the atoms. Most metals' empty p shells aren't projected on, so their neighbours' counts and shares take in part of that weight.", "The d shell of Eu is wide enough to take in part of the neighbours' states, so its weight in the filled states and at the Fermi level can be too high.", "These states are calculated without spin–orbit coupling, which would split Eu 4f.", "The remaining notes are on the crystal's structure and ground state.", "r²SCAN puts Eu's filled 4f levels too high, which narrows the gap of a compound of divalent Eu or closes it, and its volume can be 5% too small. It also binds trivalent Eu too weakly, by about 0.6 eV for each Eu atom beyond its usual error, in our test against measurement.", "r²SCAN can choose the wrong magnetic order in a metal."], "caution": "The crystal's structure or ground state is in some doubt; see the notes after the results.", "values": {"filled_shells": {"Eu 5d": {"electrons_per_atom": 1.9, "centre_eV": -3.31, "lower_mark_eV": -9.7, "upper_mark_eV": -0.7}, "Eu 4f": {"electrons_per_atom": 6.8, "centre_eV": -0.47, "lower_mark_eV": -0.7, "upper_mark_eV": -0.4}, "Si 3p": {"electrons_per_atom": 2.8, "centre_eV": -3.79, "lower_mark_eV": -8.1, "upper_mark_eV": -1.3}}, "states_at_the_fermi_level_per_eV_per_atom": 0.34, "mean_states_per_eV_per_atom_in_ranges_from_the_fermi_level": {"−1.5 to 0 eV": 1.8, "−0.3 to 0 eV": 0.53, "0 to 0.3 eV": 0.33, "0 to 1.5 eV": 0.41}, "shares_at_the_fermi_level_percent": {"Eu 4f": 37, "Si 3p": 25, "Eu 5d": 23, "the rest": 14}, "states_at_the_fermi_level_per_eV_per_atom_of_its_element": {"Eu 5d": 0.24, "Eu 4f": 0.38, "Si 3p": 0.13}}, "structure": {"origin_choice": 2, "cell": {"a": 4.274, "c": 13.635}, "sites": [["Eu", "4a", 0, 0.75, 0.125], ["Si", "8e", 0, 0.25, 0.2906]], "relaxed_in": "r²SCAN", "starting_structure": "a measured one from the Crystallography Open Database"}, "ground_state": {"method": "r²SCAN", "program": "our DFT code", "energy_above_hull_meV_per_atom": 0, "magnetic_order": "antiferromagnetic"}, "notes_on_the_results": {"notes": ["Within 1.5 eV of the Fermi level the density of states, per eV and atom and averaged over about 0.1 eV, is highest (8.50) at −0.45 eV. It stays above half of that from −0.58 to −0.33 eV. Within 1.5 eV of the Fermi level it is lowest (0.33) at +0.15 eV.", "The remaining notes are on the crystal's structure and ground state.", "Learned potentials relaxed some other structures of this formula and put them higher, and DFT didn't calculate them, so one may still be lower."]}, "run_times": {"this_property": ["Our DFT code, r²SCAN single point with density of states (12 atoms, 405 k-points, 2,048-point k-mesh for the density of states, spin-polarised): 82 s on 16 vCPUs (AMD EPYC)."]}}